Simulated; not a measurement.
{"formula": "Cu2GeS3", "space_group": "Imm2", "property": "point defect", "of": {"defect": "Mn on Cu's site"}, "method": {"name": "HSE06 supercell at one k-point, with the atoms held where r²SCAN left them after a search in PBEsol, and corrected for its size", "program": "VASP 6.6.1, with our DFT code for the band gap and the permittivities, and pydefect 0.10.1 for the correction", "known_error": "Twelve levels of V to Ni in five semiconductors, none an oxide or halide, lay 0.2 eV too near the valence band on average and up to 0.75; those tests had no host whose gap r²SCAN closes."}, "notes": ["Charges from +4 to 0 were calculated, in a supercell of 54 atoms whose images lie 11.1 Å apart. There, at one mean-value k-point, away from Γ, VASP relaxed 23 defect structures with PBEsol, and then, with r²SCAN, the best at each charge that the defect held. A relaxation stops, often at its first step in the second functional, once it is predicted to gain under 4 meV more in the first or 8 meV in the second, and that gain is counted. One that runs out of steps may have up to 50 meV left. The size correction (after Kumagai and Oba) uses a static permittivity of 9.1 to 12.6 by axis, from our DFT code's perturbation theory with r²SCAN. That functional gives this crystal next to no gap, so the permittivity is a rough one, from a coarse k-mesh that avoids the points of high symmetry, and with the response to a field in HSE06.", "Where Mn has a partly filled d or f shell, its levels are less sure, since its structures and spins come from semilocal functionals, and a hybrid too can misplace such a shell.", "Only the nearest neighbours are listed, so longer bonds may be left out.", "The remaining notes are on the crystal's structure and ground state.", "r²SCAN puts Cu's and Ag's filled d levels too high, so such a compound's gap is typically 0.6 to 1.1 eV too narrow, and can close."], "caution": "Some of these results are doubtful; see the notes after them.", "structure": {"cell": {"a": 3.748, "b": 11.105, "c": 5.277}, "sites": [["Cu", "4d", 0, 0.3334, 0], ["Ge", "2a", 0, 0, 0.0304], ["S", "2b", 0, 0.5, 0.2591], ["S", "4d", 0, 0.1678, 0.2562]], "relaxed_in": "r²SCAN", "starting_structure": "a calculated one from the Materials Project"}, "values": {"host_band_gap_eV": 0.65, "stable_charges": [1, 0], "further_charges_may_be_stable": true, "transition_levels": [{"charges": "+1/0", "above_valence_band_eV": null, "below_conduction_band_eV": null}]}, "ground_state": {"method": "r²SCAN", "program": "our DFT code", "energy_above_hull_meV_per_atom": 11, "magnetic_order": "none"}, "notes_on_the_results": {"notes": ["VASP then ran HSE06 on two of the defect's structures and on the perfect cell, with the atoms held. Those are the states that were stable in r²SCAN or might become so, with any other spin that lay lowest in PBEsol but that neither of the two could hold, and the hybrid hasn't tested any other charge. The valence-band top is the perfect cell's highest level, moved by r²SCAN's step from its k-point to the true top, and the gap of 0.6 eV is HSE06's by our DFT code.", "As the Fermi level rises through the gap, the defect's charge goes from +1 to 0. (+1/0) isn't settled: at a charge of 0, a further electron may well be held like the one before it, but this method can't show by how much. It isn't known whether the defect can turn negative.", "Counting from the valence-band top, the study from r²SCAN's energies, in the same gap, has (+1/0) not settled.", "At a charge of +1, with five unpaired electrons and 96% of the atoms' spin on one Mn, it has 4 S at 2.38 to 2.44 Å, where Cu had 4 S at 2.27 to 2.30 Å.", "These further numbers aren't settled. By HSE06's own states, at +1 and 0, (+1/0) lies 0.04 eV inside the conduction band.", "In r²SCAN the crystal's bands meet or nearly do, so its step to the valence-band top is rough.", "Another form of this crystal is 2 meV per atom lower, so this one may be unstable to a distortion that this supercell can't hold."]}, "run_times": {"this_property": ["Our DFT code, r²SCAN single point (6 atoms, 72 k-points): 6 s on 4 vCPUs (AMD EPYC).", "Our DFT code, HSE06 single point with band energies, 2 runs (6 atoms, 135 k-points): 45 s (bands at 2 k-points) and 61 s (bands at 4 k-points) on 16 vCPUs (AMD EPYC).", "Our DFT code, HSE06 single point (6 atoms, 135 k-points): 24 s on 16 vCPUs (AMD EPYC).", "Our DFT code, r²SCAN single point with band energies (6 atoms, 243 k-points, bands at 4 k-points): 8 s on 4 vCPUs (AMD EPYC).", "Our DFT code, r²SCAN DFPT permittivity and Born charges with their ground state, stopped by an error (6 atoms, 72 k-points): 67 s on 16 vCPUs (AMD EPYC).", "Our DFT code, HSE06 DFPT permittivity and Born charges with their ground state (6 atoms, 72 k-points): 11 min on 16 vCPUs (AMD EPYC).", "Our DFT code, r²SCAN DFPT Γ-point phonons with their ground state (6 atoms, 72 k-points): 5.8 min on 4 vCPUs (AMD EPYC).", "pydefect, finite-size charge corrections, 18 runs: 2 to 4 s each on 4 vCPUs, summing to 42 s.", "Its runs, timed or not, include those on the perfect crystal, and the semilocal search for the defect's structures."]}}